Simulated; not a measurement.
{"formula": "BaZn3Sn4O12", "space_group": "Im-3", "property": "point defect", "of": {"defect": "O vacancy"}, "method": {"name": "r²SCAN supercell at one k-point, searched from several starting structures in PBEsol, corrected for its size, and set against HSE06's band edges", "program": "VASP 6.6.1, with our DFT code for the band edges and the permittivity, and pydefect 0.10.1 for the correction", "known_error": "Seven anion vacancies' levels were 0.6 eV from measured ones on average; formation energies were 0.5 eV off for Schottky and Frenkel pairs, nearly all in halides, and a like calculation of neutral oxygen vacancies was 0.8 eV off."}, "notes": ["Charges from +2 to 0 were calculated, in a supercell of 80 atoms whose images lie 11.0 Å apart. There, at one mean-value k-point, away from Γ, VASP relaxed seven defect structures with PBEsol, and then, with r²SCAN, the best at each charge that the defect held. A relaxation stops, often at its first step in the second functional, once it is predicted to gain under 4 meV more in the first or 8 meV in the second, and that gain is counted. One that runs out of steps may have up to 50 meV left. The size correction (after Kumagai and Oba) uses a static permittivity of 22.", "The remaining notes are on the crystal's structure and ground state.", "The gap of an oxide of Zn, Cd, In or tetravalent Sn in r²SCAN is often half the real one."], "caution": "Some of these results are doubtful; see the notes after them.", "structure": {"cell": {"a": 7.794}, "sites": [["Ba", "2a", 0, 0, 0], ["Zn", "6b", 0, 0.5, 0.5], ["Sn", "8c", 0.25, 0.25, 0.25], ["O", "24g", 0, 0.1814, 0.3104]], "relaxed_in": "r²SCAN", "starting_structure": "a calculated one from the Alexandria database"}, "values": {"host_band_gap_eV": 2.95, "stable_charges": [2, 0], "further_charges_may_be_stable": true, "transition_levels": [{"charges": "+2/0", "above_valence_band_eV": 2.64, "below_conduction_band_eV": 0.31}], "formation_energy_with_fermi_level_at_valence_band_top_eV": {"+2": -3.68, "+1": -1.03, "0": 1.6}, "formation_energy_with_fermi_level_in_mid_gap_eV": -0.73, "growth_for_these_energies": {"favours_the_defect": "most", "chemical_potentials_from_elements_at_0_K_eV": {"O": -2.8}, "in_equilibrium_with": ["the phases into which the crystal would decompose, in its place", "elemental Sn", "solid SnO₂ from the Materials Project"]}, "opposite_growth": {"chemical_potentials_from_elements_at_0_K_eV": {"O": -1.1}, "in_equilibrium_with": ["the phases into which the crystal would decompose, in its place", "O₂ gas at 1000 K and 1 bar"], "adds_to_formation_energy_eV": 1.7}, "capture_of_a_carrier": {"charge_before": 0, "captures": "hole", "zero_phonon_line_eV": 2.63, "relaxation_energy_eV": 0.91, "mean_phonon_energy_meV": 45, "huang_rhys_factor": 20.3, "classical_barrier_to_nonradiative_capture_eV": 0.82, "emission_peak_if_radiative_eV": 1.72, "emission_width_at_300_K_eV": 0.57}}, "ground_state": {"method": "r²SCAN", "program": "our DFT code", "energy_above_hull_meV_per_atom": 79, "magnetic_order": "none"}, "notes_on_the_results": {"notes": ["Aligned by the mean electrostatic potential, HSE06's valence-band top lies 0.91 eV below r²SCAN's, and its conduction-band bottom 0.16 eV above r²SCAN's, whose gap is 1.89 eV with the supercell's settings. These values leave out spin–orbit coupling, which hardly changes the ground state's gap. Unless it is said below, a deep level stays put while those edges move, so its depth changes by that edge's shift.", "The level (+2/0) takes more than one electron at once, but there the charge +1 lies 0.01 eV higher, so near that a negative U isn't shown.", "At a charge of +2, its nearest Zn (at first 2.04 Å away) moves about 0.2 Å outwards, and its 2 nearest Sn (at first 2.07 Å away) move about 0.25 Å outwards. At a charge of 0, its nearest Zn (at first 2.04 Å away) moves about 0.1 Å outwards, and its 2 nearest Sn (at first 2.07 Å away) move about 0.1 Å inwards.", "These energies put the crystal 79 meV per atom above its competing phases of other formulas, so it is taken as level with them, which narrows the chemical potentials' range or fixes them.", "At a charge of 0 the defect can capture a hole from the valence-band top, which frees 2.63 eV. The atoms then move, by 4.8 amu^½ Å in mass-weighted distance, and give 0.91 eV to phonons, so the emission peaks at 1.72 eV. Of that relaxation, 0.32 eV is the correction for the cell's size, mostly for the ions' polarisation beyond it. The motion and its forces are only those within the cell. By the forces that set off that motion, the phonons' mean energy is 45 meV, and so the Huang–Rhys factor is 20. That makes the band 0.48 eV wide at half its height in the cold, and 0.57 eV at 300 K. The two states' parabolas cross 0.82 eV up, which is the classical barrier to capture without light. Any error in HSE06's gap passes into these energies. This capture is at the level (+1/0), 2.63 eV above the valence-band top and 0.32 eV below the conduction-band bottom. That isn't among the levels above, since the state at a charge of +1 misses being stable by 0.01 eV where it comes nearest. In that state, with one unpaired electron and 38% of the atoms' spin on two Sn and two O, its nearest Zn (at first 2.04 Å away) moves about 0.15 Å outwards, and its 2 nearest Sn (at first 2.07 Å away) move about 0.1 Å outwards. Stiff modes rule the phonons' mean energy, so the Huang–Rhys factor is a lower bound. The hole is taken from its band's edge, though by this method it first traps itself in this crystal, by 0.60 eV, which would lower the zero-phonon line by as much. In our tests in GaN, this method's emission peaks were 0.15 to 0.9 eV too low.", "No run was made at a negative charge, since the search stops where PBEsol shows no level of the defect's own for more electrons, so such a state isn't ruled out.", "O₂ is taken as no richer than at 1000 K and 1 bar, and all else is at 0 K. With the Fermi level less than 1.84 eV above the valence-band top its energy is below zero, so it would form until it had pushed the Fermi level back. No growth is in equilibrium with so unstable a crystal. Its own atoms' chemical potentials are on average 0.08 eV higher than those that are used, and one element's may be many times that, which would shift the formation energies, but not the levels.", "HSE06 often makes so wide a gap too narrow, by a few tenths of an eV or, in the widest, by over 2 eV, so levels may lie further from one edge or both than is given, and one just inside the true gap may be missed. The edges' error also passes into the formation energies of charged states, and of those with a shallow or localised carrier."]}, "run_times": {"this_property": ["Our DFT code, r²SCAN single point (20 atoms, 32 k-points): 7 s on 4 vCPUs (Intel Xeon).", "Our DFT code, HSE06 single point with band energies (20 atoms, 32 k-points, bands at 1 k-point): 53 s on 16 vCPUs (Intel Xeon).", "Our DFT code, r²SCAN single point with band energies (20 atoms, 5×5×5 k-mesh, bands at 4 k-points): 11 s on 4 vCPUs (Intel Xeon).", "Our DFT code, r²SCAN DFPT Γ-point phonons, permittivity and Born charges with their ground state (20 atoms, 4×4×4 k-mesh, further k-points of its own for the field's response): 71 s on 16 vCPUs (Intel Xeon).", "Our DFT code, r²SCAN DFPT Γ-point phonons with their ground state (20 atoms, 256 k-points): 1.7 min on 16 vCPUs (Intel Xeon).", "pydefect, finite-size charge corrections, 8 runs: 2 to 3 s each on 4 vCPUs (AMD EPYC), summing to 20 s.", "Its runs, timed or not, include those on the perfect crystal, and any on an element, but not those behind its hull of competing phases."]}}